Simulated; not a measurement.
{"formula": "LaFeO3", "space_group": "Pnma", "property": "each d shell's own U and V, and the gap and moments with them", "method": {"name": "linear response for U and V in r²SCAN, starting from the crystal as relaxed in r²SCAN+U (U = 2.5 eV on Fe)", "program": "dft", "settings": {"element": "Fe"}, "run_in": "r²SCAN+U+V", "as_run": ["The DFT code calculated U and V by linear response in r²SCAN, from small finite shifts of the levels, in the ground state's magnetic order and with no atom moved, and repeated that until they were self-consistent."], "by_quantity": ["band gap, spin moment of Fe: r²SCAN with its own U and V"], "in_general": "U, the repulsion within a d shell, and V, that with the ligands' p shells, come from their occupations' response to shifted levels, self-consistently in r²SCAN, on the ground state's structure and magnetic order. A U belongs to its functional and orbitals, here the 2+ ions'. Gaps missed measured ones by 0.4 eV on average in chlorides, bromides and chalcogenides, and 1 in oxides. MnF₂'s is over 3 eV too narrow. The DFT code calculates the states, their responses and each U and V. Our own scripts take means, gaps and orbitals' shares from its outputs, and the middle of any V that it gives only as a range.", "caveats": ["U and V are calculated, but the orbitals on which they act were chosen here partly for giving gaps nearer to some measured ones, perhaps including this crystal's."]}, "notes": ["The DFT code calculated U and V by linear response in r²SCAN, from small finite shifts of the levels, in the ground state's magnetic order and with no atom moved, and repeated that until they were self-consistent."], "values": {"mean_U_by_linear_response_in_r²SCAN_in_eV": 5.49, "mean_V_to_the_ligands_by_linear_response_in_r²SCAN_in_eV": 0.91, "band_gap_by_r²SCAN+U+V_in_eV": 3.84, "band_gap_by_r²SCAN+U_with_its_own_U_and_no_V_in_eV": 3.65, "largest_moment_of_an_atom_by_r²SCAN+U+V_in_μB": 4.0}, "structure": {"cell": {"a": 5.588, "b": 7.869, "c": 5.557}, "sites": [["La", "4c", 0.0328, 0.25, 0.4928], ["Fe", "4a", 0, 0, 0], ["O", "4c", 0.4838, 0.25, 0.5769], ["O", "8d", 0.2154, 0.541, 0.716]], "relaxed_in": "r²SCAN+U (U = 2.5 eV on Fe)", "starting_structure": "a measured one from the Crystallography Open Database"}, "notes_on_the_results": {"notes": ["U: Fe 5.49 eV. V: Fe–O 0.91 eV at 2.01 Å.", "Raising the d levels of one Fe atom drives electrons out of its shell at 0.159 per eV with the potential held, and at 0.0888 once the other electrons have responded. U is roughly the difference of those two rates' reciprocals.", "Occupations of the natural d orbitals, out of 1: Fe, 5.70 electrons, majority 1.00 × 5 and minority 0.25 × 2, 0.07 × 3.", "Band gap: U and V give 3.84 eV, the same U alone gives 3.65 eV, and plain r²SCAN gives 1.74 eV.", "Moments within atomic spheres, with U and V, with the same U alone and with neither, in turn: Fe 4.00, 4.05 and 3.80 μB.", "Within 0.3 eV of the k-mesh's band edges, the valence band is 85% O p and 10% Fe d, and the conduction band 79% Fe d, 5% O p and 15% other orbitals. Here d is counted on the 2+ ions' orbitals, and the other orbitals are all the rest, such as s bands and the other cations' empty shells. So large a U sinks the filled d levels too far: the top came out mostly O p even in oxides whose real top is a 3d shell's, such as LiCoO₂, so this can't show whether the real top is d or p."]}, "run_times": {"this_calculation": ["r²SCAN+U+V self-consistent Hubbard parameters by finite-difference linear response in the cell and a supercell, with ground states and bands (160 atoms, 1 k-point, spin-polarised): 25 min on 60 vCPUs (Intel Xeon)."]}}